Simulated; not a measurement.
{"formula": "Ti5GaSb3", "space_group": "P6_3/mcm", "property": "electric field gradients and quadrupole couplings", "method": {"name": "r²SCAN", "program": "dft", "known_error": "In our tests on 74 crystals, 83 quadrupole couplings of various elements lay typically 10% from the measured ones, and within 25% four times in five, though small ones can be far off."}, "notes": ["The gradients are for atoms at rest. Vzz is the tensor's principal value of largest size. A coupling is the size of eQVzz/h, for the isotope's tabulated quadrupole moment Q (Stone, IAEA, INDC(NDS)-0833, 2021). A site's number counts its element's sites in the structure's order.", "Spin–orbit coupling is left out, which can move the gradients at and beside Sb. In our tests it moved some heavy elements' by next to nothing, and Bi's in Bi₂Se₃ by over half."], "caution": "Some of these results are doubtful; see the notes after them.", "structure": {"cell": {"a": 8.205, "c": 5.503}, "sites": [["Ti", "4d", "1/3", "2/3", 0], ["Ti", "6g", 0.2687, 0, 0.25], ["Ga", "2b", 0, 0, 0], ["Sb", "6g", 0.6114, 0, 0.25]], "relaxed_in": "r²SCAN", "starting_structure": "a calculated one from the Open Quantum Materials Database"}, "values": {"sites": {"Ti1": {"Vzz_1e21_V_per_m2": -3.03, "asymmetry": 0.0, "isotope": "49Ti", "quadrupole_coupling_size_MHz": 18.1, "highest_NQR_line_MHz": 3.88}, "Ti2": {"Vzz_1e21_V_per_m2": -1.86, "asymmetry": 0.22, "isotope": "49Ti", "quadrupole_coupling_size_MHz": 11.1, "highest_NQR_line_MHz": 2.37}, "Ga": {"Vzz_1e21_V_per_m2": 3.0, "asymmetry": 0.0, "isotope": "69Ga", "quadrupole_coupling_size_MHz": 12.4, "highest_NQR_line_MHz": 6.21}, "Sb": {"Vzz_1e21_V_per_m2": -7.99, "asymmetry": 0.62, "Vzz_axis": "at right angles to c", "isotope": "121Sb", "quadrupole_coupling_size_MHz": 105, "highest_NQR_line_MHz": 29.6}}}, "ground_state": {"method": "r²SCAN", "program": "dft", "energy_above_hull_meV_per_atom": 0, "magnetic_order": "none"}, "notes_on_the_results": {"notes": ["By Löwdin's projections, Sb's p orbital along the axis of Vzz holds 1.32 electrons, and the two across it 1.20 each on average. These counts move charge from anions to cations, so they compare only between sites with like neighbours, and to about 0.03 electron. In our tests an imbalance of under 0.2 electron followed the gradient poorly.", "At Ti1, Ti2 and Ga, a coarser mesh of k-points may change the gradient by up to a quarter, or by 0.04 × 10²¹ V/m² where it is small."]}, "run_times": {"this_property": ["r²SCAN single point with electric field gradients (18 atoms, 768 k-points): 20 s on 16 vCPUs (AMD EPYC).", "r²SCAN single point with electric field gradients (18 atoms, 324 k-points): 36 s on 4 vCPUs (AMD EPYC).", "r²SCAN single point (18 atoms, 324 k-points): 54 s on 4 vCPUs (AMD EPYC).", "Together these used 11 vCPU-minutes."]}}